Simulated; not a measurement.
{"formula": "Mg2Ni21P6", "space_group": "Fm-3m", "property": "Bader charges", "method": {"name": "r²SCAN, with Bader's analysis of the density", "program": "our DFT code", "known_error": "In our tests on over 100 crystals, our DFT code's and VASP's mean charges of an element differed by 0.01 e in the median, and by about 0.3 e at most, in perchlorates, where our DFT code's match a calculation with all the electrons."}, "notes": ["Sites are numbered by element in the order of the structure's list, and are given only where an element's atoms differ by 0.05 e or more.", "A Bader charge is not an oxidation state: in a salt it's usually smaller, and in an alloy it also counts how the atoms share the space.", "Our own script averages the atoms' charges, and gives any maximum of the density on a bond between two like atoms of a non-metal or metalloid to those atoms.", "Electrons between the atoms, as in an electride, count as an atom's unless the density has a maximum there."], "values": {"mean_charges_e": {"Mg": 1.61, "Ni": -0.04, "P": -0.38}, "charges_of_unlike_sites_e": {"Ni1": 0.27, "Ni2": -0.03, "Ni3": -0.08}, "mean_basin_volumes_Å3": {"Mg": 5.6, "Ni": 11.8, "P": 11.7}}, "structure": {"cell": {"a": 10.952}, "sites": [["Mg", "8c", 0.25, 0.25, 0.25], ["Ni", "4a", 0, 0, 0], ["Ni", "32f", 0.3844, 0.3844, 0.3844], ["Ni", "48h", 0, 0.1743, 0.1743], ["P", "24e", 0.2629, 0, 0]], "relaxed_in": "r²SCAN", "starting_structure": "a calculated one from the Alexandria database"}, "ground_state": {"method": "r²SCAN", "program": "our DFT code", "energy_above_hull_meV_per_atom": 14, "magnetic_order": "none"}, "run_times": {"this_property": ["Our DFT code, r²SCAN single point with Bader charges (29 atoms, 7×7×7 k-mesh): 59 s on 16 vCPUs (Intel Xeon)."]}}